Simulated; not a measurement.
{"formula": "Cs5IBr4", "space_group": "Immm", "property": "orbital make-up of the electronic states", "method": {"name": "r²SCAN+rVV10, with Löwdin's projections of the states", "program": "our DFT code", "known_error": "In our tests on 61 crystals, our DFT code and VASP agreed within 0.05 eV on a centre and 1 point on a share nine times in ten, but another choice of orbitals often changes a share by 10 to 60% of itself, and typically moves a centre by 0.1 eV, or by 0.3 for an early metal's d and 0.7 for a metal's p."}, "notes": ["Our DFT code projects the states on free atoms' orbitals, made orthogonal by Löwdin's method, and our own script averages over energy, so counts and shares are approximate.", "A shell's centre is the mean energy of the middle 80% of its filled states, over all its element's atoms, and its marks are the means around their 10% and 90% points. Its count includes its share of the bonds, so a formally empty shell has one too.", "Energies are from the valence-band top, and states are counted down to −17 eV. A shell may have gaps between its marks, so its centre is a mean and needn't be a level. Weight in a distant band can pull a mark far out, and the centre too.", "The shares of the highest filled and the lowest empty state are means over any states that are degenerate with them. Those within 0.3 eV can differ, since a flatter band nearby can outweigh that state.", "The empty d shell of Cs isn't projected on, so the other atoms' shares take in part of that weight.", "These states are calculated without spin–orbit coupling, which would split Br 4p, Cs 5p and I 5p.", "The remaining notes are on the crystal's structure and ground state.", "The gap of a halide in r²SCAN+rVV10 is typically 25 to 35% too narrow, by our tests.", "With spin–orbit coupling a gap in r²SCAN+rVV10 is usually too narrow, so it needn't be nearer the real one than the gap without."], "caution": "Some of these results are doubtful; see the notes after them.", "structure": {"cell": {"a": 5.166, "b": 7.333, "c": 25.848}, "sites": [["Cs", "2a", 0, 0, 0], ["Cs", "4i", 0, 0, 0.1979], ["Cs", "4i", 0, 0, 0.3922], ["I", "2d", 0.5, 0, 0.5], ["Br", "4j", 0.5, 0, 0.1001], ["Br", "4j", 0.5, 0, 0.2956]], "relaxed_in": "r²SCAN+rVV10", "starting_structure": "a calculated one from the Alexandria database"}, "values": {"filled_shells": {"Cs 5p": {"electrons_per_atom": 6.0, "centre_eV": -6.72, "lower_mark_eV": -6.9, "upper_mark_eV": -6.6}, "I 5p": {"electrons_per_atom": 5.8, "centre_eV": -0.31, "lower_mark_eV": -0.7, "upper_mark_eV": -0.1}, "Br 4p": {"electrons_per_atom": 5.8, "centre_eV": -0.71, "lower_mark_eV": -1.0, "upper_mark_eV": -0.5}}, "shares_within_0.3_eV_of_the_valence_band_top_percent": {"I 5p": 86, "Br 4p": 9, "the rest": 4}, "shares_within_0.3_eV_of_the_conduction_band_bottom_percent": {"Br 4p": 1, "the rest": 98}, "shares_of_the_highest_filled_state_percent": {"I 5p": 95, "the rest": 5}, "shares_of_the_lowest_empty_state_percent": {"the rest": 100}}, "ground_state": {"method": "r²SCAN+rVV10", "program": "our DFT code", "energy_above_hull_meV_per_atom": 47, "magnetic_order": "none"}, "notes_on_the_results": {"notes": ["The highest energy at which Cs 5p holds most of the states is −6.47 eV, and the next band begins 5.30 eV above that.", "The rest of the states lies in shells that aren't named, such as most elements' outer s, or in no orbital, as between the atoms. At the conduction-band bottom it is so large that the named shells are a poor description. Most metals' empty p shells aren't projected on, so their neighbours' counts and shares take in part of that weight."]}, "run_times": {"this_property": ["Our DFT code, r²SCAN+rVV10 single point with density of states (10 atoms, 5×5×5 k-mesh, 11×11×11 k-mesh for the density of states): 60 s on 16 vCPUs (Intel Xeon)."]}}